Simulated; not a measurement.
{"formula": "Ta2O5", "space_group": "Pbam", "property": "pair of antisites", "of": {"defect": "O and Ta on each other's sites", "charge": 0}, "method": {"name": "r²SCAN supercell, relaxed in a fixed cell", "program": "dft", "known_error": "It wasn't checked against measurement; in our tests larger cells changed it by up to 0.52 eV, and may change it by more where the two atoms aren't neighbours or leave their sites."}, "notes": ["Only the neutral defect was calculated, though in a crystal with a gap a charged one may cost less.", "An element's sites are numbered in the order in which the structure lists them.", "The values leave out spin–orbit coupling.", "The remaining notes are on the crystal's structure and ground state.", "In a wide-gap oxide of Ti, V, Nb, Ta, Mo or W, the gap in r²SCAN is typically 0 to 15% below the measured edge of absorption, by our tests."], "caution": "The crystal's structure or ground state is in some doubt; see the notes after the results.", "values": {"energy_to_exchange_two_nearby_atoms_eV": null}, "structure": {"cell": {"a": 5.604, "b": 12.122, "c": 3.564}, "sites": [["Ta", "4g", 0.1473, 0.1424, 0], ["O", "2a", 0, 0, 0], ["O", "4g", 0.1173, 0.7718, 0], ["O", "4h", 0.2363, 0.6179, 0.5]], "relaxed_in": "r²SCAN", "starting_structure": "a calculated one from the Alexandria database"}, "ground_state": {"method": "r²SCAN", "program": "dft", "energy_above_hull_meV_per_atom": 114, "magnetic_order": "none"}, "notes_on_the_results": {"notes": ["Its energy isn't settled. Of the 37 atoms over 5.1 Å away, it moves 18 by more than the 0.5 Å that is allowed. The largest such move is O's 0.98 Å, so the supercell may be too small for it, or the crystal unstable. The crystal itself has a lower form, into which the defect lets it relax. With both atoms back on their own sites, the supercell of 84 atoms relaxes to 4 meV per atom under the crystal, or 0.37 eV in all. There O has moved furthest, by 2.84 Å, and to within 0.1 Å the space group is Cmc2_1. In a supercell of 84 atoms that repeats every 11.2 Å, the calculation gave 10.53 eV for the exchange of O3–Ta (4.29 Å). The swap is set against the supercell relaxed without it, which lies 0.37 eV under the undistorted crystal. A lone swap's energy in this crystal may be very different, so nothing here counts as a value. A learned potential (PET-OMat) finds the crystal itself ready to distort, as DFT does, so DFT started from the undistorted crystal. Other minima weren't looked for, and one may be lower. O2–Ta (2.05 Å), O3–Ta (1.92 Å), O1–Ta (1.91 Å), O2–Ta (1.81 Å) and O2–Ta (4.25 Å) don't count, since on relaxing one of the two atoms goes back to its own site. But the exchange of O2–Ta (1.81 Å) then leaves another defect, with an atom of O 1.9 Å from the nearest O site. That takes only about 5.8 eV, on the relaxation's k-points and with no further check, so the crystal may disorder more easily than its swap suggests.", "The remaining notes are on the crystal's structure and ground state.", "The crystal lies 114 meV per atom above another structure of this formula, one built by analogy with a form of Nb₂O₅, in space group C2/c.", "Another structure of this formula, one from the Materials Project in space group C2/m, lies 101 meV per atom below the crystal."]}, "run_times": {"this_property": ["The learned potential PET-OMat, relaxations of a supercell with an antisite pair, 2 runs (84 atoms): 1.9 min (4 defect positions) and 2.9 min (8 defect positions) on 16 vCPUs (AMD EPYC).", "r²SCAN relaxation in a fixed cell, 14 runs (84 atoms, 6 k-points): from 1.7 min (28 steps) to 7.2 min (spin-polarised, 35 steps) on 16 vCPUs (AMD EPYC), summing to 46 min.", "r²SCAN single point, 26 runs (84 atoms): from 32 s (6 k-points, spin-polarised) to 82 s (3×3×3 k-mesh) on 16 vCPUs (AMD EPYC), summing to 20 min.", "r²SCAN single point, 2 runs (14 atoms): 8 s (36 k-points) and 14 s (162 k-points) on 4 vCPUs (AMD EPYC).", "Together these used 19 vCPU-hours.", "Its runs, timed or not, include those on the perfect crystal."]}}